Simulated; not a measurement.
{"step": "cyclo[CH(O)CHCHCHCH]* → (Cp)* + O*", "abbreviations": {"Cp": "cyclopentadienyl, C5H5"}, "face": "Ir(211)", "about": "Part of a network of reactions for the thermal atomic layer deposition of Ir on itself. The slab was cut from the crystal at rev-vdW-DF2's lattice (a = 3.859 Å), and is 8.5 Å thick, with its lowest 50% of atoms held. It has (111) terraces three atoms wide, between (100) steps. In rev-vdW-DF2's tests of this slab with Cl, CO and an adatom, a finer k-mesh than the energies' moved an energy of adsorption by up to 0.008 eV (0.4%), a wider cell (where the site was the same) by 0.009 eV (0.5%), and more held layers by 0.02 eV (1.2%), where the percentages are of those energies' mean size.", "method": "Plane-wave PAW DFT in our DFT code. rev-vdW-DF2 made the structures and vibrations, from starts that learned potentials proposed, and r²SCAN+rVV10, optB88-vdW and RPBE are single points on those structures. optB88-vdW is close kin to rev-vdW-DF2, so their agreement shows little, and RPBE has no dispersion, so it binds large fragments too weakly. A star marks what is adsorbed. Each fragment is alone in its cell on a clean face, where a film that grows is crowded and rough. Energies are electronic, with no zero-point energy unless they say so. The slab is Ir72, with its lowest 36 atoms held, in a cell of 1.09 nm² by 25 Å, with a dipole correction. Its k-mesh is 2×2 shifted for structures and 3×3 shifted for energies, which are extrapolated from a Gaussian smearing of 0.2 eV. Each energy had a search for lower electronic states. rev-vdW-DF2's also tested for a magnet, and the other methods have spin only where it found one. Wavenumbers are with the slab held still, so by the reduced mass the stretch of a bond to one of its atoms is too low, by up to about half where that atom is much the lighter. Reactants and products are each at their lowest found, and apart, from runs that aren't among those timed here. Atoms count as bonded within 1.22 times the sum of their covalent radii plus 0.1 Å, and hollows of different stacking aren't told apart.", "search": "The learned potential PET-MAD began 18 scans and 40 guesses with the bonds half made, and refined the lowest, which it also tried at 24 other places. Another learned potential climbed from 32 copies of the lowest tops. DFT tried 2 of the lowest paths, and a lower one may exist. Moves between sites and conformers are taken to be faster than the step. One calculator jumped between all these structures, which is the likely cause of any warning on its trajectory's energy.", "known_errors": ["Against 15 barriers of small molecules on Ru, Rh, Ir and NiAl, derived from measurements (three are those of functionals that match molecular beams, one of them RPBE), the mean absolute error was 0.41 eV (46% of the mean size) in rev-vdW-DF2, 0.50 (55%) in r²SCAN+rVV10, 0.35 (39%) in optB88-vdW and 0.16 (18%) in RPBE. On average rev-vdW-DF2 put the 7 from the gas 0.56 eV (77%) too low, the 5 splittings on the surface 0.29 eV (31%) too low and the 3 recombinations 0.28 eV (22%) too high. In rev-vdW-DF2, 29 differences between them of over 0.2 eV (0.87 on average) were 58% off, and 86% had the right sign. So rev-vdW-DF2 missed our pass mark (0.2 eV and 25%, with differences under 50% off and 85% right in sign). RPBE met it. Trends between faces are barely tested. No measured case had a halogen, a precursor or a large ligand, or was on Mo or a silicide.", "A random 162 steps were searched again on PET-MAD alone, about three times as hard and from another seed. In rev-vdW-DF2 its top was over 0.1 eV lower (about 14% of a typical barrier) in 24, and that much higher in 11. Only 10 of the lower ones were converged saddles that lead to the products, and those were at most 0.5 eV lower.", "As a test of the program alone, VASP made r²SCAN+rVV10 single points on the same structures for 1099 steps of smaller fragments without spin. Its barriers differed from our DFT code's by a mean 0.004 eV (0.6% of their mean size), and by at most 0.03."], "outcome": "The top is a saddle that was converged on DFT's forces, with a negative curvature along its mode. DFT relaxations from its two sides gave the structures before and after it. Those could stop at 0.05 eV/Å, so either may be a shelf and no true minimum.", "top_above_the_reactants_eV": {"rev-vdW-DF2": 1.15, "r²SCAN+rVV10": 1.17, "optB88-vdW": 1.17, "RPBE": 1.4, "range": "0.25 eV, 20% of their mean size (0.02 eV without RPBE)"}, "reaction_energy_eV": {"rev-vdW-DF2": -0.89, "r²SCAN+rVV10": -0.93, "optB88-vdW": -0.87, "RPBE": -0.9, "range": "0.06 eV, 7% of their mean size (0.06 eV without RPBE)", "signs": "agree"}, "rates": {"about": "By transition-state theory, at kT/h over the highest in free energy of the top and the two sides, with no tunnelling, diffusion or count of equivalent paths. Where two fragments meet, a constant is per site, and is to be multiplied by both coverages. The adsorbate's atoms vibrate harmonically on a rigid slab, with imaginary modes and those under 50 cm⁻¹ raised to that, which understates the entropy of what is loosely bound.", "°C": [200, 300, 400], "forward": {"rev-vdW-DF2_zero_point_change_to_the_top_eV": -0.05, "rev-vdW-DF2_prefactor_over_the_top_at_300_°C_per_s": "6.4e+12", "log10_rate_constant_per_s": {"rev-vdW-DF2": [1.0, 3.1, 4.6], "r²SCAN+rVV10": [0.8, 3.0, 4.5], "optB88-vdW": [0.9, 3.0, 4.5], "RPBE": [-1.6, 1.0, 2.8], "range": [2.6, 2.1, 1.8], "range_without_RPBE": [0.2, 0.1, 0.1]}}, "backward": {"rev-vdW-DF2_zero_point_change_to_the_top_eV": 0.0, "rev-vdW-DF2_prefactor_over_the_top_at_300_°C_per_s": "2.8e+12", "log10_rate_constant_per_s": {"rev-vdW-DF2": [-9.4, -5.5, -2.9], "r²SCAN+rVV10": [-10.0, -6.1, -3.3], "optB88-vdW": [-9.3, -5.5, -2.8], "RPBE": [-12.1, -7.8, -4.8], "range": [2.8, 2.3, 2.0], "range_without_RPBE": [0.7, 0.6, 0.5]}}}, "in_rev-vdW-DF2": {"apart": {"cyclo[CH(O)CHCHCHCH]*": "O to 1 Ir; C to 1 Ir (×4)", "(Cp)*": "C to 1 Ir (×5)", "O*": "O to 2 Ir"}, "along_the_path": {"before": {"eV_against_the_top_on_the_structures_mesh": -0.26, "parting_O1–C2_Å": 1.47, "bonded": "O to 3 Ir; C to 1 Ir (×4)"}, "top": {"eV_against_the_top_on_the_structures_mesh": 0.0, "parting_O1–C2_Å": 1.89, "bonded": "O to 3 Ir; C to 1 Ir (×4)"}, "after": {"eV_against_the_top_on_the_structures_mesh": -0.38, "parting_O1–C2_Å": 2.69, "bonded": "O to 3 Ir; C to 1 Ir (×4)"}}, "at_the_top": {"bonds_to_the_slab_Å": {"O1–Ir(s)": [2.06, 2.12, 2.12], "C4–Ir(s)": [2.16], "C6–Ir(s)": [2.15], "C8–Ir(s)": [2.15], "C10–Ir(s)": [2.16]}, "own_bonds_Å": {"C2–C4": 1.47, "C4–C6": 1.45, "C6–C8": 1.49, "C2–C10": 1.47, "C8–C10": 1.45}, "bader_charge_e": -0.68, "bader_charges_e": {"O1": -0.79, "C2": 0.13, "C4": -0.09, "C6": -0.09, "C8": -0.09, "C10": -0.09}, "work_function_eV": {"clean": 5.53, "with_it": 4.58}, "d_band_centre_of_the_bonded_atoms_when_clean_eV": -2.1, "largest_move_of_a_slab_atom_Å": 0.11, "wavenumbers_cm-1": "315i 157 182 194 330 359 389 427 447 581 607 737 752 795 803 839 875 929 946 960 1028 1038 1042 1232 1256 1268 1324 1355 3062 3087 3095 3101 3106", "structure_Å": "O1 0.00 0.00 0.20; C2 -0.54 -0.66 1.88; H3 0.09 0.11 2.33; C4 -0.16 -2.08 1.95; H5 0.82 -2.38 2.31; C6 -1.37 -2.86 2.11; H7 -1.41 -3.82 2.63; C8 -2.53 -1.92 2.11; H9 -3.46 -2.15 2.63; C10 -2.00 -0.58 1.95; H11 -2.50 0.33 2.31; Ir(s) -1.39 0.54 -1.31; Ir(s) 0.80 -1.26 -1.32; Ir(s) 1.18 1.45 -0.68; Ir(s) -0.67 -3.04 0.08; Ir(s) -2.85 -1.27 0.08"}}, "run_times": ["a search for a fragment's poses with the learned potential PET-MAD (83 atoms): 981 s on 16 vCPUs (Intel Xeon).", "a search for a step's saddles with the learned potential PET-MAD (83 atoms): 746 s on 16 vCPUs (AMD EPYC).", "rev-vdW-DF2 search for a saddle and its ends in our DFT code, with the learned potential PET-MAD choosing the steps (83 atoms): 467 s on 16 vCPUs (AMD EPYC).", "rev-vdW-DF2 relaxation of a slab in our DFT code (72 atoms): 37 s on 16 vCPUs (AMD EPYC).", "rev-vdW-DF2 single point on a slab in our DFT code, with a search for lower electronic states, 3 runs (72 to 83 atoms): 23 to 354 s each on 16 vCPUs (AMD EPYC).", "r²SCAN+rVV10 single point on a slab in our DFT code, with a search for lower electronic states, 2 runs (72 to 83 atoms): 120 to 202 s each on 16 vCPUs (AMD EPYC).", "optB88-vdW single point on a slab in our DFT code, with a search for lower electronic states, 2 runs (72 to 83 atoms): 48 to 90 s each on 16 vCPUs (AMD EPYC).", "RPBE single point on a slab in our DFT code, with a search for lower electronic states, 2 runs (72 to 83 atoms): 37 to 45 s each on 16 vCPUs (AMD EPYC).", "searches for saddles and their ends with a learned potential, and not DFT (83 atoms): 22 s on one shared H100.", "rev-vdW-DF2 force constants of an adsorbate by finite differences in our DFT code, 2 runs (83 atoms): 864 to 1,015 s each on 16 vCPUs (AMD EPYC, Intel Xeon)."]}